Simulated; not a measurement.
{"formula": "NaYbP2O7", "space_group": "P2_1/c", "property": "electric field gradients and quadrupole couplings", "method": {"name": "r²SCAN", "program": "dft", "known_error": "In our tests on 74 crystals, none a known magnet or with a U, 83 quadrupole couplings lay typically 10% from the measured ones, but small ones can be far off, and in four salts with nearly degenerate d orbitals Fe's Mössbauer splittings were mostly 1.6 to 3 times too large."}, "notes": ["The gradients are for atoms at rest. Vzz is the tensor's principal value of largest size. A coupling is the size of eQVzz/h, for the isotope's tabulated quadrupole moment Q (Stone, IAEA, INDC(NDS)-0833, 2021). A site's number counts its element's sites in the structure's order.", "Spin–orbit coupling is left out, which can move the gradients at and beside Yb. In our tests it moved some heavy elements' by next to nothing, and Bi's in Bi₂Se₃ by over half.", "The gradients are those of the magnetic state, whose order, uneven filling of the orbitals or slight distortion can give a site a gradient or an asymmetry that the structure's symmetry forbids. Where it makes a site's atoms differ, the largest is given. An NQR line leaves out the hyperfine field of that order, which would split it.", "The remaining notes are on the crystal's structure and ground state.", "r²SCAN binds trivalent Yb too weakly, by about 0.6 eV for each Yb atom beyond its usual error, and divalent YbCl₂ by 0.4, in our tests against measurement. It also puts Yb's filled 4f levels too high, which narrows the gap of a compound of divalent Yb or closes it.", "Beside the open 4f shell of trivalent Ce, Eu or Yb, the gap in r²SCAN usually opens at the 4f levels, and was 4 to 8 times too narrow in our tests on five oxides.", "With spin–orbit coupling a gap in r²SCAN is usually too narrow, so it needn't be nearer the real one than the gap without.", "r²SCAN can choose the wrong magnetic order, or give one to a crystal that really has none."], "caution": "The crystal's structure or ground state is in some doubt; see the notes after the results.", "structure": {"cell": {"a": 9.04, "b": 5.336, "c": 13.922, "beta": 116.39}, "sites": [["Na", "4e", 0.0548, 0.225, 0.1939], ["Yb", "4e", 0.2456, 0.237, 0.9766], ["P", "4e", 0.188, 0.7177, 0.118], ["P", "4e", 0.3168, 0.7497, 0.8467], ["O", "4e", 0.0285, 0.7019, 0.621], ["O", "4e", 0.1893, 0.063, 0.5976], ["O", "4e", 0.2098, 0.5336, 0.8528], ["O", "4e", 0.2311, 0.6289, 0.543], ["O", "4e", 0.2297, 0.5016, 0.3397], ["O", "4e", 0.3314, 0.7208, 0.7362], ["O", "4e", 0.4912, 0.738, 0.9336]], "relaxed_in": "r²SCAN", "starting_structure": "a measured one from the Crystallography Open Database"}, "values": {"sites": {"Na": {"Vzz_1e21_V_per_m2": -0.46, "asymmetry": 0.63, "Vzz_axis": "at 37° to its shortest bond (to O)", "isotope": "23Na", "quadrupole_coupling_size_MHz": 1.17, "highest_NQR_line_MHz": 0.621}, "Yb": {"Vzz_1e21_V_per_m2": null}, "P1": {"Vzz_1e21_V_per_m2": 4.91, "asymmetry": 0.14}, "P2": {"Vzz_1e21_V_per_m2": 4.87, "asymmetry": 0.24}, "O1": {"Vzz_1e21_V_per_m2": 8.34, "asymmetry": 0.09, "isotope": "17O", "quadrupole_coupling_size_MHz": 5.16, "highest_NQR_line_MHz": 1.55}, "O2": {"Vzz_1e21_V_per_m2": 8.64, "asymmetry": 0.19, "isotope": "17O", "quadrupole_coupling_size_MHz": 5.35, "highest_NQR_line_MHz": 1.59}, "O3": {"Vzz_1e21_V_per_m2": 8.77, "asymmetry": 0.13, "isotope": "17O", "quadrupole_coupling_size_MHz": 5.43, "highest_NQR_line_MHz": 1.62}, "O4": {"Vzz_1e21_V_per_m2": 8.58, "asymmetry": 0.1, "isotope": "17O", "quadrupole_coupling_size_MHz": 5.31, "highest_NQR_line_MHz": 1.59}, "O5": {"Vzz_1e21_V_per_m2": 8.39, "asymmetry": 0.29, "isotope": "17O", "quadrupole_coupling_size_MHz": 5.2, "highest_NQR_line_MHz": 1.53}, "O6": {"Vzz_1e21_V_per_m2": 12.8, "asymmetry": 0.48, "isotope": "17O", "quadrupole_coupling_size_MHz": 7.92, "highest_NQR_line_MHz": 2.28}, "O7": {"Vzz_1e21_V_per_m2": 8.85, "asymmetry": 0.08, "isotope": "17O", "quadrupole_coupling_size_MHz": 5.48, "highest_NQR_line_MHz": 1.64}}}, "ground_state": {"method": "r²SCAN", "program": "dft", "energy_above_hull_meV_per_atom": 4, "magnetic_order": "ferromagnetic", "kind_of_order_is_decided_in_this_method": false}, "notes_on_the_results": {"notes": ["In 10²¹ V/m², Vzz comes out as −8.7 (asymmetry 0.69) at Yb. That isn't given as a value, since the f shell may be partly filled, and this calculation can't be relied on for which of its orbitals are filled.", "The remaining notes are on the crystal's structure and ground state.", "The magnetic order is undecided, since the lowest states are too close to rank with confidence.", "The gap depends on the order: in r²SCAN and on the same k-points, another state, with opposed spins and no net moment, has a gap that is 0.06 eV wider.", "The ground state's band edges weren't searched for again with spin–orbit coupling, so its gap with that may be too wide."]}, "run_times": {"this_property": ["r²SCAN single point with electric field gradients (44 atoms, 72 k-points, spin-polarised): 4.3 min on 16 vCPUs (AMD EPYC)."]}}